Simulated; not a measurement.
{"formula": "GdIr2", "space_group": "Fd-3m", "property": "relaxed structure and ground state", "method": {"name": "rVV10", "program": "VASP 6.6.1", "in_general": "The crystal is relaxed with density functional theory in VASP, a plane-wave PAW code, using rVV10, a nonlocal van der Waals functional, with spin. DFT starts from a learned potential's guess (PET-MAD or PET-OMat) where that lies near the starting structure, and from the starting structure too where the guess goes far. A few collinear magnetic orders are tried wherever a moment survives, and the relaxation keeps the starting symmetry unless such an order lowers it. All this is at 0 K, for perfectly ordered crystals, without zero-point energy, spin–orbit coupling or a Hubbard U. VASP gives the energies, forces and stresses, and our own optimiser moves the atoms and the cell, with the stress corrected for the finite cutoff."}, "structure": {"origin_choice": 2, "cell": {"a": 7.679}, "sites": [["Gd", "8a", 0.125, 0.125, 0.125], ["Ir", "16d", 0.5, 0.5, 0.5]], "relaxed_in": "rVV10", "starting_structure": "a measured one from the Crystallography Open Database", "before_relaxation": {"space_group": "Fd-3m", "origin_choice": 2, "cell": {"a": 7.55}, "sites": [["Gd", "8a", 0.125, 0.125, 0.125], ["Ir", "16d", 0.5, 0.5, 0.5]]}}, "values": {"volume_Å3_per_atom": 18.87, "density_g_per_cm3": 15.89, "formation_energy_eV_per_atom": -0.802, "band_gap_eV": 0.0, "magnetic_order": "ferromagnetic", "net_spin_moment_μB_per_formula_unit": 7.02, "largest_atomic_spin_moment_μB": 6.98}, "measured": ["Measured at an unlisted temperature: a = 7.550 Å (Compton and Matthias, Acta Crystallographica 12, 651, 1959; COD 2310173). The relaxed volume is 5.2% larger."], "notes_on_the_results": {"notes": ["Relaxed GdIr₂: space group Fd-3m, 6 atoms in the primitive cell, 18.87 Å³ per atom, 15.89 g/cm³", "Neighbours: Gd has 12 Ir at 3.18 Å and 4 Gd at 3.33 Å. Ir has 6 Ir at 2.71 Å and 6 Gd at 3.18 Å [icosahedron].", "Formation energy: −0.802 eV per atom, from hcp Gd (space group P6_3/mmc, antiferromagnetic in rVV10, unlike the real metal) and fcc Ir (space group Fm-3m).", "Magnetism: ferromagnetic, with a net moment of 7.02 μB per formula unit (μ₀M = 1.446 T). The moments within atomic spheres, whose radii are about 0.4 of each atom's shortest bond and so grow with it, are Gd 6.98, Ir −0.04 μB.", "This is the lowest state found from five collinear starts. On the structure relaxed from parallel spins, rougher runs with fewer k-points give the states these energies in meV per Gd, by the share of Gd–Gd pairs that are opposed: parallel, 0; 3/4 at 3.33 Å, +5.9; half at 3.33 Å, +7.0; 1/4 at 3.33 Å, +7.7; all at 3.33 Å, +9.2. With the full k-points, and relaxed only where that promised a gain, the best other state lies 5.6 meV per Gd higher.", "Band gap (rVV10): none, so it is a metal. The density of states at the Fermi level, averaged over about 0.1 eV, is 0.52 per eV per atom. Its spin polarisation is 5%, in favour of the majority spin."]}, "run_times": {"this_calculation": ["VASP, rVV10 single point, 9 runs (spin-polarised): from 29 s (6 atoms, 4×4×4 k-mesh, light settings) to 11 min (12 atoms, 256 k-points) on 16 vCPUs, summing to 30 min.", "The learned potential PET-OMat, finite-difference Hessian to precondition DFT's relaxation (6 atoms): 9 s on 4 vCPUs (AMD EPYC).", "VASP, rVV10 relaxation (6 atoms, 6×6×6 k-mesh, spin-polarised, 3 steps): 4.0 min on 16 vCPUs (Intel Xeon).", "VASP, rVV10 single point with band energies (6 atoms, 8×8×8 k-mesh, bands at 45 k-points, spin-polarised): 3.5 min on 16 vCPUs (AMD EPYC).", "Together these used 10 vCPU-hours."]}}